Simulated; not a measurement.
{"formula": "CrGeTe3", "space_group": "R-3", "property": "orbital make-up of the electronic states", "method": {"name": "r²SCAN+rVV10, with Löwdin's projections of the states", "program": "our DFT code", "known_error": "In our tests on 61 crystals, our DFT code and VASP agreed within 0.05 eV on a centre and 1 point on a share nine times in ten, but another choice of orbitals often changes a share by 10 to 60% of itself, and typically moves a centre by 0.1 eV, or by 0.3 for an early metal's d and 0.7 for a metal's p."}, "notes": ["Our DFT code projects the states on free atoms' orbitals, made orthogonal by Löwdin's method, and our own script averages over energy, so counts and shares are approximate.", "A shell's centre is the mean energy of the middle 80% of its filled states, over all its element's atoms, and its marks are the means around their 10% and 90% points. Its count includes its share of the bonds, so a formally empty shell has one too.", "Energies are from the valence-band top, and states are counted down to −17 eV. A shell may have gaps between its marks, so its centre is a mean and needn't be a level. Weight in a distant band can pull a mark far out, and the centre too.", "The shares of the highest filled and the lowest empty state are means over any states that are degenerate with them. Those within 0.3 eV can differ, since a flatter band nearby can outweigh that state.", "The rest of the states lies in shells that aren't named, such as most elements' outer s, or in no orbital, as between the atoms. Most metals' empty p shells aren't projected on, so their neighbours' counts and shares take in part of that weight.", "These states are calculated without spin–orbit coupling, which would split Te 5p.", "The remaining notes are on the crystal's structure and ground state.", "Without a U, the gap in r²SCAN+rVV10 of a compound with moments on an open d shell can be several times too narrow.", "With spin–orbit coupling a gap in r²SCAN+rVV10 is usually too narrow, so it needn't be nearer the real one than the gap without.", "r²SCAN+rVV10 can choose the wrong magnetic order, or give one to a crystal that really has none."], "structure": {"cell": {"a": 6.875, "c": 20.771}, "sites": [["Cr", "6c", 0, 0, 0.1658], ["Ge", "6c", 0, 0, 0.4427], ["Te", "18f", -0.0029, 0.3671, 0.583]], "relaxed_in": "r²SCAN+rVV10", "starting_structure": "a measured one from the Crystallography Open Database"}, "values": {"filled_shells": {"Cr 3d": {"electrons_per_atom": 4.8, "centre_eV": -1.99, "lower_mark_eV": -3.7, "upper_mark_eV": -1.1}, "Ge 4s": {"electrons_per_atom": 1.4, "centre_eV": -9.19, "lower_mark_eV": -12.8, "upper_mark_eV": -4.9}, "Ge 4p": {"electrons_per_atom": 2.5, "centre_eV": null, "lower_mark_eV": null, "upper_mark_eV": -1.2}, "Te 5s": {"electrons_per_atom": 1.8, "centre_eV": -10.97, "lower_mark_eV": -12.3, "upper_mark_eV": -6.3}, "Te 5p": {"electrons_per_atom": 4.3, "centre_eV": -2.54, "lower_mark_eV": -5.0, "upper_mark_eV": -0.8}}, "shares_within_0.3_eV_of_the_valence_band_top_percent": {"Te 5p": 85, "Cr 3d": 5, "Ge 4p": 4, "Te 5s": 1, "Ge 4s": 1, "the rest": 4}, "shares_within_0.3_eV_of_the_conduction_band_bottom_percent": {"Cr 3d": 41, "Te 5p": 33, "Ge 4p": 12, "Ge 4s": 6, "Te 5s": 5, "the rest": 3}, "shares_of_the_highest_filled_state_percent": {"Te 5p": 87, "Ge 4p": 4, "Te 5s": 2, "Cr 3d": 1, "the rest": 5}, "shares_of_the_lowest_empty_state_percent": {"Cr 3d": 48, "Te 5p": 33, "Te 5s": 8, "Ge 4p": 6, "Ge 4s": 4, "the rest": 2}, "other_spins_edge_below_the_valence_band_top_eV": 0.07, "other_spins_edge_above_the_conduction_band_bottom_eV": 0.17, "top_and_bottom_have_opposite_spins": false}, "ground_state": {"method": "r²SCAN+rVV10", "program": "our DFT code", "energy_above_hull_meV_per_atom": 0, "magnetic_order": "ferromagnetic"}, "notes_on_the_results": {"notes": ["Part of Ge 4p lies far down, among the s bands, which pull its lower mark down to −11.2 eV, and can pull its centre too, which comes out at −4.45 eV, so neither is given as a value."]}, "run_times": {"this_property": ["Our DFT code, r²SCAN+rVV10 single point with density of states (10 atoms, 5×5×5 k-mesh, 10×10×10 k-mesh for the density of states, spin-polarised): 75 s on 16 vCPUs (AMD EPYC)."]}}